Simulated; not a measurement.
{"formula": "MoZn5Al8", "space_group": "I-4m2", "property": "relaxed structure and formation energy", "method": {"name": "r²SCAN", "program": "dft", "known_error": "On alloys and other crystals with few anions or none in our tests, it missed measured formation enthalpies by 0.05 eV per atom and volumes by 1.5% on average. Its competing phases and elements may have used any of our builds. Put on one zero, their energies agreed within 0.13 meV per atom in nine of ten, but about one magnetic run in fifty ended in another state."}, "notes": ["A learned potential took the relaxation's first steps, and DFT finished it. No distortion of lower symmetry was looked for, except any that an order of spins or orbitals brings, so the crystal may be unstable against one.", "The hull is built from a list of measured and predicted phases of these elements, in the same method. Most of those were relaxed by a learned potential and then loosely by DFT, which in a few left the potential's cell as it was.", "In our tests the cohesive energies of 22 transition metals missed by 0.4 eV per atom on average, and a compound carries its elements' errors in proportion.", "The states at the Fermi level are averaged over about 0.1 eV.", "A label such as Zn1 counts that element's sites, in the structure's order.", "The formation energy is relative to bcc Mo, hcp Zn and fcc Al.", "Our list of phases has no other structure of this formula, so none was compared."], "values": {"formation_energy_eV_per_atom": -0.003, "energy_above_hull_meV_per_atom": 111, "cohesive_energy_eV_per_atom": 2.98, "band_gap_eV": 0.0, "states_at_fermi_level_per_eV_per_atom": 0.31, "unenhanced_sommerfeld_coefficient_mJ_per_K2_per_mol_of_atoms": 0.73, "density_g_per_cm3": 4.68, "volume_Å3_per_atom": 16.2, "magnetic_order": "none", "dimensions_of_bonding": 3, "is_polar": false, "nearest_neighbours_Å": {"Mo–Al": 2.59, "Zn–Al": 2.64}, "neighbours": {"Mo": "8 Al (4 at 2.59 and 4 at 2.60 Å) and 4 Zn at 2.99 Å [distorted cuboctahedron]", "Zn1": "4 Al at 2.67 Å", "Zn2": "7 Al at 2.64 to 2.84 Å, 2 Zn at 2.65 Å and 1 Mo at 2.99 Å", "Al1": "1 Mo at 2.60 Å, 4 Zn (2 at 2.65 and 2 at 2.73 Å) and 4 Al (2 at 2.74 and 2 at 2.78 Å)", "Al2": "1 Mo at 2.59 Å, 4 Zn (1 at 2.64, 1 at 2.67 and 2 at 2.84 Å) and 7 Al (4 at 2.74 to 2.78 and 3 at 3.13 to 3.19 Å) [distorted icosahedron]"}, "lowest_mixture_of_other_formulas": [{"formula": "MoAl5", "space_group": "P6_322", "share_of_atoms": 0.429, "formation_energy_eV_per_atom": -0.266, "structure_is_from": "the Materials Project"}, {"formula": "Zn", "share_of_atoms": 0.357}, {"formula": "Al", "share_of_atoms": 0.214}], "energy_above_that_mixture_meV_per_atom": 111}, "structure": {"cell": {"a": 8.402, "c": 6.424}, "sites": [["Mo", "2a", 0, 0, 0], ["Zn", "2c", 0, 0.5, 0.25], ["Zn", "8i", 0.28, 0, 0.286], ["Al", "8g", 0.2192, 0.2192, 0], ["Al", "8i", 0.1865, 0, 0.6785]], "relaxed_in": "r²SCAN", "before_relaxation": {"source": "a calculated one from the Alexandria database", "space_group": "I-4m2", "cell": {"a": 8.517, "c": 6.449}, "sites": [["Mo", "2a", 0, 0, 0], ["Zn", "2c", 0, 0.5, 0.25], ["Zn", "8i", 0.282, 0, 0.2862], ["Al", "8g", 0.2187, 0.2187, 0], ["Al", "8i", 0.1848, 0, 0.6777]]}}, "notes_on_the_results": {"notes": ["No lower state came from starting with parallel or opposed spins."]}, "run_times": {"relaxation_and_ground_state": ["The learned potential PET-MAD, first guess at the structure, which DFT may not use (14 atoms): 14 s on 4 vCPUs (AMD EPYC).", "r²SCAN single point, 7 runs (14 atoms): from 13 s (192 k-points, light settings) to 29 s (8×8×8 k-mesh) on 4 vCPUs, summing to 2.4 min.", "r²SCAN single point, 3 runs (28 atoms, spin-polarised, light settings): from 11 s to 24 s (both of those: 96 k-points) on 16 vCPUs, summing to 53 s.", "r²SCAN relaxation (14 atoms, 192 k-points, 6 steps): 17 s on 16 vCPUs (Intel Xeon).", "r²SCAN single point with band energies (14 atoms, 192 k-points, bands at 106 k-points): 10 s on 16 vCPUs (AMD EPYC).", "Together these used 32 vCPU-minutes."]}}